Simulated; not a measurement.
{"formula": "FePd9Au2", "space_group": "P4/mmm", "property": "electric field gradients and quadrupole couplings", "method": {"name": "r²SCAN", "program": "our DFT code", "known_error": "These runs use our DFT code's usual PAW data, as the ground state did."}, "notes": ["The gradients are for atoms at rest. Vzz is the tensor's principal value of largest size. A coupling is the size of eQVzz/h, for the isotope's tabulated quadrupole moment Q (Stone, IAEA, INDC(NDS)-0833, 2021). A site's number counts its element's sites in the structure's order.", "Spin–orbit coupling is left out, which can move the gradients at and beside Au. In our tests it moved some heavy elements' by next to nothing, and Bi's in Bi₂Se₃ by over half.", "The gradients are those of the magnetic state, whose order, uneven filling of the orbitals or slight distortion can give a site a gradient or an asymmetry that the structure's symmetry forbids. Where it makes a site's atoms differ, the largest is given. An NQR line leaves out the hyperfine field of that order, which would split it.", "The remaining notes are on the crystal's structure and ground state.", "r²SCAN puts the magnetic metals Cr, Fe and Co too low in energy beside many of their compounds, so one that has been made can seem unstable, most of all where that element is among its competing phases.", "r²SCAN can give a metal moments that are too large, or that the real one lacks, and can choose the wrong order."], "caution": "Some of these results are doubtful; see the notes after them.", "structure": {"cell": {"a": 3.936, "c": 11.741}, "sites": [["Fe", "1a", 0, 0, 0], ["Pd", "1c", 0.5, 0.5, 0], ["Pd", "2e", 0, 0.5, 0.5], ["Pd", "2h", 0.5, 0.5, 0.3276], ["Pd", "4i", 0, 0.5, 0.1566], ["Au", "2g", 0, 0, 0.3298]], "relaxed_in": "r²SCAN", "starting_structure": "a calculated one from the Alexandria database"}, "values": {"sites": {"Fe": {"Vzz_1e21_V_per_m2": -1.06, "asymmetry": 0.0}, "Pd1": {"Vzz_1e21_V_per_m2": -1.76, "asymmetry": 0.0, "isotope": "105Pd", "quadrupole_coupling_size_MHz": 28.2, "highest_NQR_line_MHz": 8.45}, "Pd2": {"Vzz_1e21_V_per_m2": -2.49, "asymmetry": 0.65, "isotope": "105Pd", "quadrupole_coupling_size_MHz": 39.8, "highest_NQR_line_MHz": 11.1}, "Pd3": {"Vzz_1e21_V_per_m2": 2.68, "asymmetry": 0.0, "isotope": "105Pd", "quadrupole_coupling_size_MHz": 42.8, "highest_NQR_line_MHz": 12.8}, "Pd4": {"Vzz_1e21_V_per_m2": 1.07, "asymmetry": 0.93, "isotope": "105Pd", "quadrupole_coupling_size_MHz": 17.0, "highest_NQR_line_MHz": 4.55}, "Au": {"Vzz_1e21_V_per_m2": 1.69, "asymmetry": 0.0, "Vzz_axis": "along c", "isotope": "197Au", "quadrupole_coupling_size_MHz": 22.3, "highest_NQR_line_MHz": 11.1}}}, "ground_state": {"method": "r²SCAN", "program": "our DFT code", "energy_above_hull_meV_per_atom": 9, "magnetic_order": "antiferromagnetic", "kind_of_order_is_decided_in_this_method": false}, "notes_on_the_results": {"notes": ["At Au, a coarser mesh of k-points changes the gradient by 5%.", "By Löwdin's projections in our DFT code, Au's d orbitals hold 9.71 electrons, and dxy + dx²−y² − (dxz + dyz)/2 − dz² is 0.00, with z along the axis of Vzz. These counts move charge from anions to cations, so they compare only between sites with like neighbours, and to about 0.03 electron. A positive imbalance makes Vzz more positive, but uneven p orbitals, which aren't counted, often outweigh it.", "The gradient at Pd1, Pd2, Pd3 and Pd4 is what is left of large parts that cancel. In our repeats of gradients over 0.3 × 10²¹ V/m² that passed our other checks, our DFT code's and VASP's sizes differed by over a quarter at 3 of 36 sites of Pd.", "The gradient at Au is less sure than the known error says. Those of linear gold(I) were 11 to 38% too small, and those of square-planar gold(III) up to 1.9 mm/s off, most of all where the measured one is near zero.", "At Fe, Pd1, Pd2, Pd3 and Pd4, a coarser mesh of k-points may change the gradient by up to a quarter, or by 0.04 × 10²¹ V/m² where it is small.", "Where the asymmetry is near 1, Vzz's sign and axis say little.", "The remaining notes are on the crystal's structure and ground state.", "The magnetic order is undecided, since the lowest states are too close to rank with confidence."]}, "run_times": {"this_property": ["Our DFT code, r²SCAN single point with electric field gradients (24 atoms, 512 k-points, spin-polarised): 2.1 min on 16 vCPUs (Intel Xeon).", "Our DFT code, r²SCAN single point with electric field gradients on a coarser k-mesh as a check (24 atoms, 324 k-points, spin-polarised): 90 s on 16 vCPUs (Intel Xeon).", "Our DFT code, r²SCAN single point (24 atoms, 324 k-points, spin-polarised): 60 s on 16 vCPUs (AMD EPYC).", "Together these used 74 vCPU-minutes."]}}